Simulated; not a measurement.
{"pair": "Os–Pt", "atomic_numbers": [76, 78], "series": ["Short-range repulsion between Os and another atom", "Short-range repulsion between Pt and another atom"], "about": "The energy of two neutral atoms as they're pushed together, over that of the separate atoms in the same method. It sets how an ion scatters and slows in plasma etching, sputtering and implantation. Each value is that of the lowest electronic state found with the nuclei at rest. A real collision can be too fast to stay in that state, and can eject electrons, and in a solid the neighbours change the last few eV.", "method": "All-electron calculations in PySCF, spin-unrestricted, with scalar relativity (spin-free X2C), Gaussian nuclei, density fitting and no spin–orbit coupling. The basis is Dyall's uncontracted all-electron triple-zeta one, to which we added even-tempered diffuse functions, and d and f functions in its gaps. It has no counterpoise correction. Of the functionals, r²SCAN is the main one, and only ωB97M-V has a term for dispersion.", "search": "At each distance r²SCAN searched the spins and the numbers of filled σ, π, δ and φ orbitals, in the like double-zeta basis, with real orbitals and the symmetry C2v. It moved one electron at a time, tried the neighbouring distances' configurations and orbitals, and tried opposite spins on the two atoms. The other methods ranked up to twelve of its configurations within 2 eV of its lowest, in that basis. Its own lowest few and each of theirs were then run in the triple-zeta basis, where each method gives its lowest. They all start from r²SCAN's orbitals, so they can miss a state that it puts higher or lacks, as where Hartree–Fock would part the two spins further, or slide into another of the same symmetry. No solution's stability was tested, so one may be a saddle point, and too high. For each free atom, up to eight within 2 eV were run in every method. A d-block atom was also run from every high-spin filling of its s and d orbitals, and of their hybrids. Under about 100 eV, Hartree–Fock then made a like search of its own for the pair, and gives the lower of its two results. MP2 and CCSD(T) weren't run on that search's states.", "correlated_methods": "CCSD(T) is unrestricted MP2 in the triple-zeta basis, plus the difference between CCSD(T) and MP2 in the double-zeta one, without its highest empty orbitals. For the pair it's the lowest over the configurations that are lowest in r²SCAN, ωB97M-V or MP2. A run with an amplitude over 0.6 has broken down, and isn't counted, for the pair or for an atom. CCSD(T) also needs the same Hartree–Fock determinant in both bases. So under 100 eV it isn't given where a jump in the difference between their MP2 correlation energies suggests otherwise, as at about 0.2% of points. MP2 and CCSD(T) correlate the outer 18 of the 154 electrons, and are given only at distances where a gap still lies between those and the rest. In MP2 tests of four heavy pairs that freeze shallow shells, that raised the repulsion by up to 4% at 20 to 110 eV, and by up to 16% at a few eV.", "formulas": "ZBL, Kr–C and Molière aren't calculations of this pair. They're the general screened Coulomb formulas that simulators of sputtering and implantation use, with the last two on Firsov's screening length, as in SDTrimSP's manual (Mutzke et al., report IPP 2019-02).", "numerical_checks": "A sample of 89 pairs was searched again, about twice as widely. Atoms with open d shells are the hardest to search, and there is one such atom in 39 of those pairs, and two in 14. Of the sample's 1845 distances, the second search was over 0.05 eV lower at 5 (at worst by 0.08 eV, for Mg–La at 2.2 Å, or 4% of its energy of 2.11 eV), and the first at 4 (at worst by 0.12 eV, for Br–Zr at 2 Å, or 7.1% of its energy of -1.67 eV). At 24 test geometries of 12 pairs, a much finer grid, exact integrals on the same density, and dropping fewer nearly dependent functions each moved r²SCAN's repulsion by at most 0.004 eV, and at most 0.7%.", "lab_check": "This sort of pair hasn't been checked against measurements, which we have only for pairs of noble gases. Pairs of noble gases missed our check against 26 curves of 14 pairs, which were fitted to the scattering of fast beams between 1954 and 1974, and mostly come from one review (Leonas, Sov. Phys. Usp. 15, 266 (1973)). At the middles of those curves, from 0.4 to 78 eV, r²SCAN's closest approach is off by a mean 5.4% (the mark was 5%, the signed mean is +3.7% and the worst 13%), CCSD(T)'s by 5.4% and the ZBL formula's by 9.7%. In its changes between pairs, of a mean 0.61 Å, r²SCAN is off by 21% (the mark was a third), with the right sign in 219 of the 222 over 0.1 Å.", "doubts": ["All the methods lack spin–orbit coupling, which is strong in Os and Pt. In rough tests of six pairs with W, Pt, Pb or Bi (smeared r²SCAN without spin, in the double-zeta basis), it raised the repulsion by 8 to 48% at 2 to 5 eV, and moved it by up to 5% near 35 eV, and by at most 0.6% over 200 eV. So the last few eV are probably too low, and the free atom's spin needn't be the real one's.", "Some of these results are doubtful; see the notes after them."], "free_atoms_in_r²SCAN": {"Os": {"spin": 4, "highest_filled_level_eV": -5.02}, "Pt": {"spin": 2, "highest_filled_level_eV": -5.54}}, "energies_eV": [{"distance_Å": 0.45, "r²SCAN": 7775.2, "LDA": 7755.7, "PBE0": 7769.3, "ωB97M-V": 7773.5, "Hartree–Fock": 7780.0, "MP2": 7773.2, "CCSD(T)": 7774.8, "ZBL": 9072.1, "Kr–C": 7413.1, "Molière": 9527.6}, {"distance_Å": 0.5, "r²SCAN": 5431.6, "LDA": 5415.8, "PBE0": 5427.1, "ωB97M-V": 5430.4, "Hartree–Fock": 5434.2, "MP2": 5431.4, "CCSD(T)": 5432.0, "ZBL": 6493.3, "Kr–C": 5217.9, "Molière": 6892.5}, {"distance_Å": 0.6, "r²SCAN": 2768.3, "LDA": 2757.9, "PBE0": 2765.8, "ωB97M-V": 2768.1, "Hartree–Fock": 2768.7, "ZBL": 3507.2, "Kr–C": 2727.5, "Molière": 3720.8}, {"distance_Å": 0.7, "r²SCAN": 1524.6, "LDA": 1517.0, "PBE0": 1523.2, "ωB97M-V": 1525.0, "Hartree–Fock": 1526.3, "ZBL": 1997.8, "Kr–C": 1502.6, "Molière": 2068.6}, {"distance_Å": 0.8, "r²SCAN": 874.9, "LDA": 869.0, "PBE0": 874.1, "ωB97M-V": 875.5, "Hartree–Fock": 877.4, "ZBL": 1184.6, "Kr–C": 858.6, "Molière": 1174.4}, {"distance_Å": 0.9, "r²SCAN": 515.7, "LDA": 511.1, "PBE0": 515.3, "ωB97M-V": 516.4, "Hartree–Fock": 518.5, "ZBL": 725.6, "Kr–C": 503.4, "Molière": 677.4}, {"distance_Å": 1.0, "r²SCAN": 310.2, "LDA": 306.2, "PBE0": 310.0, "ωB97M-V": 310.9, "Hartree–Fock": 313.2, "MP2": 311.5, "CCSD(T)": 312.1, "ZBL": 457.0, "Kr–C": 300.6, "Molière": 395.6}, {"distance_Å": 1.1, "r²SCAN": 188.5, "LDA": 185.0, "PBE0": 188.4, "ωB97M-V": 189.1, "Hartree–Fock": 192.0, "MP2": 189.4, "CCSD(T)": 190.2, "ZBL": 295.0, "Kr–C": 182.0, "Molière": 233.4}, {"distance_Å": 1.2, "r²SCAN": 114.8, "LDA": 111.4, "PBE0": 114.8, "ωB97M-V": 115.3, "Hartree–Fock": 118.7, "MP2": 115.2, "CCSD(T)": 116.0, "ZBL": 194.7, "Kr–C": 111.4, "Molière": 138.8}, {"distance_Å": 1.3, "r²SCAN": 69.17, "LDA": 65.94, "PBE0": 69.28, "ωB97M-V": 69.82, "Hartree–Fock": 74.0, "MP2": 69.16, "CCSD(T)": 70.22, "ZBL": 131.1, "Kr–C": 68.74, "Molière": 83.16}, {"distance_Å": 1.4, "r²SCAN": 41.0, "LDA": 37.92, "PBE0": 41.24, "ωB97M-V": 41.8, "Hartree–Fock": 46.49, "MP2": 40.62, "CCSD(T)": 41.93, "ZBL": 89.83, "Kr–C": 42.71, "Molière": 50.11}, {"distance_Å": 1.5, "r²SCAN": 23.6, "LDA": 20.66, "PBE0": 23.97, "ωB97M-V": 24.56, "Hartree–Fock": 29.6, "MP2": 22.87, "CCSD(T)": 24.44, "ZBL": 62.56, "Kr–C": 26.68, "Molière": 30.35}, {"distance_Å": 1.6, "r²SCAN": 12.89, "LDA": 10.08, "PBE0": 13.36, "ωB97M-V": 13.99, "Hartree–Fock": 19.15, "MP2": 11.85, "CCSD(T)": 13.65, "ZBL": 44.2, "Kr–C": 16.75, "Molière": 18.46}, {"distance_Å": 1.8, "r²SCAN": 1.533, "LDA": -0.142, "PBE0": 2.408, "ωB97M-V": 3.274, "Hartree–Fock": 7.105, "MP2": 1.565, "CCSD(T)": 2.881, "ZBL": 22.85, "Kr–C": 6.677, "Molière": 6.912}, {"distance_Å": 2.0, "r²SCAN": -2.845, "LDA": -4.291, "PBE0": -2.027, "ωB97M-V": -1.241, "Hartree–Fock": 1.812, "MP2": -2.491, "CCSD(T)": -1.748, "ZBL": 12.26, "Kr–C": 2.696, "Molière": 2.62}, {"distance_Å": 2.2, "r²SCAN": -3.967, "LDA": -5.285, "PBE0": -3.256, "ωB97M-V": -2.558, "Hartree–Fock": -0.016, "MP2": -3.113, "CCSD(T)": -3.101, "ZBL": 6.762, "Kr–C": 1.099, "Molière": 1.003}], "closest_approach": {"about": "The turning point of a head-on collision with that energy in the centre-of-mass frame, by interpolating each method's energies.", "values": [{"energy_eV": 1, "distance_Å": {"r²SCAN": 1.816, "LDA": 1.766, "PBE0": 1.845, "ωB97M-V": 1.875, "Hartree–Fock": 2.047, "MP2": 1.818, "CCSD(T)": 1.859, "ZBL": 2.883, "Kr–C": 2.221, "Molière": 2.201}, "formulas'_errors_in_%_of_r²SCAN's_distance": {"ZBL": 58.7, "Kr–C": 22.3, "Molière": 21.1}, "of_the_methods_but_Hartree–Fock": {"spread_in_%_of_r²SCAN's_distance": 6.0, "against_ZBL": "all stop the atoms closer together"}}, {"energy_eV": 3, "distance_Å": {"r²SCAN": 1.76, "LDA": 1.716, "PBE0": 1.783, "ωB97M-V": 1.808, "Hartree–Fock": 1.941, "MP2": 1.757, "CCSD(T)": 1.797, "ZBL": 2.484, "Kr–C": 1.976, "Molière": 1.972}, "formulas'_errors_in_%_of_r²SCAN's_distance": {"ZBL": 41.1, "Kr–C": 12.3, "Molière": 12.0}, "of_the_methods_but_Hartree–Fock": {"spread_in_%_of_r²SCAN's_distance": 5.2, "against_ZBL": "all stop the atoms closer together"}}, {"energy_eV": 10, "distance_Å": {"r²SCAN": 1.636, "LDA": 1.601, "PBE0": 1.644, "ωB97M-V": 1.655, "Hartree–Fock": 1.736, "MP2": 1.624, "CCSD(T)": 1.65, "ZBL": 2.068, "Kr–C": 1.712, "Molière": 1.724}, "formulas'_errors_in_%_of_r²SCAN's_distance": {"ZBL": 26.4, "Kr–C": 4.6, "Molière": 5.4}, "of_the_methods_but_Hartree–Fock": {"spread_in_%_of_r²SCAN's_distance": 3.3, "against_ZBL": "all stop the atoms closer together"}}, {"energy_eV": 30, "distance_Å": {"r²SCAN": 1.457, "LDA": 1.44, "PBE0": 1.459, "ωB97M-V": 1.463, "Hartree–Fock": 1.497, "MP2": 1.454, "CCSD(T)": 1.463, "ZBL": 1.716, "Kr–C": 1.475, "Molière": 1.502}, "formulas'_errors_in_%_of_r²SCAN's_distance": {"ZBL": 17.7, "Kr–C": 1.2, "Molière": 3.1}, "of_the_methods_but_Hartree–Fock": {"spread_in_%_of_r²SCAN's_distance": 1.6, "against_ZBL": "all stop the atoms closer together"}}, {"energy_eV": 100, "distance_Å": {"r²SCAN": 1.227, "LDA": 1.221, "PBE0": 1.228, "ωB97M-V": 1.229, "Hartree–Fock": 1.236, "MP2": 1.228, "CCSD(T)": 1.23, "ZBL": 1.371, "Kr–C": 1.222, "Molière": 1.264}, "formulas'_errors_in_%_of_r²SCAN's_distance": {"ZBL": 11.7, "Kr–C": -0.4, "Molière": 3.0}, "of_the_methods_but_Hartree–Fock": {"spread_in_%_of_r²SCAN's_distance": 0.7, "against_ZBL": "all stop the atoms closer together"}}, {"energy_eV": 300, "distance_Å": {"r²SCAN": 1.007, "LDA": 1.004, "PBE0": 1.007, "ωB97M-V": 1.007, "Hartree–Fock": 1.009, "MP2": 1.008, "CCSD(T)": 1.008, "ZBL": 1.096, "Kr–C": 1.0, "Molière": 1.052}, "formulas'_errors_in_%_of_r²SCAN's_distance": {"ZBL": 8.9, "Kr–C": -0.6, "Molière": 4.5}, "of_the_methods_but_Hartree–Fock": {"spread_in_%_of_r²SCAN's_distance": 0.4, "against_ZBL": "all stop the atoms closer together"}}, {"energy_eV": 1000, "distance_Å": {"r²SCAN": 0.775, "LDA": 0.774, "PBE0": 0.775, "ωB97M-V": 0.776, "Hartree–Fock": 0.776, "ZBL": 0.834, "Kr–C": 0.772, "Molière": 0.829}, "formulas'_errors_in_%_of_r²SCAN's_distance": {"ZBL": 7.5, "Kr–C": -0.4, "Molière": 6.9}, "of_the_methods_but_Hartree–Fock": {"spread_in_%_of_r²SCAN's_distance": 0.2, "against_ZBL": "all stop the atoms closer together"}}, {"energy_eV": 3000, "distance_Å": {"r²SCAN": 0.587, "LDA": 0.587, "PBE0": 0.587, "ωB97M-V": 0.587, "Hartree–Fock": 0.587, "ZBL": 0.627, "Kr–C": 0.585, "Molière": 0.636}, "formulas'_errors_in_%_of_r²SCAN's_distance": {"ZBL": 6.7, "Kr–C": -0.5, "Molière": 8.3}, "of_the_methods_but_Hartree–Fock": {"spread_in_%_of_r²SCAN's_distance": 0.1, "against_ZBL": "all stop the atoms closer together"}}]}, "momentum_transfer_cross_section": {"about": "The classical scattering integral of 1 − cos θ over the impact area, at that energy in the centre-of-mass frame, by our own quadrature. A calculated curve counts only where it's positive, so the pair's attraction is left out. The nuclear stopping is the energy that the moving atom loses to one at rest, integrated over the impact area, and so is that area times half its loss in a head-on collision. It's for the elements' mean masses, and leaves out electronic stopping.", "values": [{"energy_eV": 100, "area_Å²": {"r²SCAN": 5.31, "LDA": 5.24, "PBE0": 5.3, "ωB97M-V": 5.31, "Hartree–Fock": 5.4, "MP2": 5.3, "CCSD(T)": 5.32, "ZBL": 6.73, "Kr–C": 5.24, "Molière": 5.54}, "formulas'_errors_in_%_of_r²SCAN's_area": {"ZBL": 26.8, "Kr–C": -1.3, "Molière": 4.4}, "nuclear_stopping": {"Os on Pt": {"energy_in_the_laboratory_eV": 198, "eV_Å²": {"r²SCAN": 524.0, "ZBL": 665.0}}, "Pt on Os": {"energy_in_the_laboratory_eV": 203, "eV_Å²": {"r²SCAN": 537.0, "ZBL": 682.0}}}}, {"energy_eV": 300, "area_Å²": {"r²SCAN": 3.66, "LDA": 3.64, "PBE0": 3.66, "ωB97M-V": 3.66, "Hartree–Fock": 3.66, "MP2": 3.67, "CCSD(T)": 3.67, "ZBL": 4.36, "Kr–C": 3.59, "Molière": 3.92}, "formulas'_errors_in_%_of_r²SCAN's_area": {"ZBL": 19.2, "Kr–C": -2.0, "Molière": 7.0}, "nuclear_stopping": {"Os on Pt": {"energy_in_the_laboratory_eV": 593, "eV_Å²": {"r²SCAN": 1080.0, "ZBL": 1290.0}}, "Pt on Os": {"energy_in_the_laboratory_eV": 608, "eV_Å²": {"r²SCAN": 1110.0, "ZBL": 1330.0}}}}, {"energy_eV": 1000, "area_Å²": {"r²SCAN": 2.23, "LDA": 2.23, "PBE0": 2.23, "ωB97M-V": 2.23, "Hartree–Fock": 2.23, "ZBL": 2.58, "Kr–C": 2.2, "Molière": 2.5}, "formulas'_errors_in_%_of_r²SCAN's_area": {"ZBL": 15.7, "Kr–C": -1.3, "Molière": 12.2}, "nuclear_stopping": {"Os on Pt": {"energy_in_the_laboratory_eV": 1975, "eV_Å²": {"r²SCAN": 2200.0, "ZBL": 2550.0}}, "Pt on Os": {"energy_in_the_laboratory_eV": 2026, "eV_Å²": {"r²SCAN": 2260.0, "ZBL": 2620.0}}}}, {"energy_eV": 3000, "area_Å²": {"r²SCAN": 1.32, "LDA": 1.31, "PBE0": 1.32, "ωB97M-V": 1.32, "Hartree–Fock": 1.32, "ZBL": 1.51, "Kr–C": 1.31, "Molière": 1.53}, "formulas'_errors_in_%_of_r²SCAN's_area": {"ZBL": 14.4, "Kr–C": -0.8, "Molière": 16.5}, "nuclear_stopping": {"Os on Pt": {"energy_in_the_laboratory_eV": 5925, "eV_Å²": {"r²SCAN": 3900.0, "ZBL": 4460.0}}, "Pt on Os": {"energy_in_the_laboratory_eV": 6077, "eV_Å²": {"r²SCAN": 4000.0, "ZBL": 4580.0}}}}]}, "electronic_states": {"about": "In r²SCAN. The screening is the energy as a share of the bare nuclei's repulsion. The spin is the excess of electrons with one spin over those with the other, or 2S. Where S² is well over S(S + 1), the determinant mixes several spin states, and its spin needn't be the true ground state's. Other methods' spins are given where their lowest configuration's differs. A dipole is positive if the second atom's end is. The next configuration's energy is over the lowest's, and is given only where one that was run lies within 1 eV. It has to differ in its numbers of σ, π, δ or φ electrons, or of doubly filled orbitals.", "values": [{"distance_Å": 0.45, "screening": 0.041, "electrons": "50 σ, 64 π, 32 δ, 8 φ", "spin": 0, "S²": 0.0, "highest_filled_level_eV": -4.58, "dipole_D": -0.72, "starts_tried": 12}, {"distance_Å": 0.5, "screening": 0.0318, "electrons": "51 σ, 64 π, 31 δ, 8 φ", "spin": 2, "S²": 2.0, "highest_filled_level_eV": -3.4, "dipole_D": -0.97, "next_configuration_eV": 0.27, "starts_tried": 21}, {"distance_Å": 0.6, "screening": 0.0195, "electrons": "51 σ, 64 π, 31 δ, 8 φ", "spin": 2, "S²": 2.01, "highest_filled_level_eV": -3.99, "dipole_D": -2.17, "spin_in_other_methods": {"Hartree–Fock": 4}, "next_configuration_eV": 0.33, "starts_tried": 27}, {"distance_Å": 0.7, "screening": 0.0125, "electrons": "52 σ, 63 π, 31 δ, 8 φ", "spin": 4, "S²": 6.01, "highest_filled_level_eV": -4.73, "dipole_D": 0.38, "next_configuration_eV": 0.1, "starts_tried": 27}, {"distance_Å": 0.8, "screening": 0.0082, "electrons": "53 σ, 62 π, 31 δ, 8 φ", "spin": 4, "S²": 6.01, "highest_filled_level_eV": -5.21, "dipole_D": -1.7, "next_configuration_eV": 0.49, "starts_tried": 31}, {"distance_Å": 0.9, "screening": 0.00544, "electrons": "53 σ, 62 π, 31 δ, 8 φ", "spin": 4, "S²": 6.01, "highest_filled_level_eV": -5.25, "dipole_D": -1.24, "next_configuration_eV": 0.28, "starts_tried": 22}, {"distance_Å": 1.0, "screening": 0.00363, "electrons": "53 σ, 62 π, 31 δ, 8 φ", "spin": 4, "S²": 6.01, "highest_filled_level_eV": -5.4, "dipole_D": -1.09, "spin_in_other_methods": {"LDA": 2, "PBE0": 2, "ωB97M-V": 2, "MP2": 2, "CCSD(T)": 2}, "next_configuration_eV": 0.06, "starts_tried": 22}, {"distance_Å": 1.1, "screening": 0.00243, "electrons": "53 σ, 61 π, 32 δ, 8 φ", "spin": 2, "S²": 2.01, "highest_filled_level_eV": -4.56, "dipole_D": -0.55, "next_configuration_eV": 0.33, "starts_tried": 20}, {"distance_Å": 1.2, "screening": 0.00161, "electrons": "53 σ, 61 π, 32 δ, 8 φ", "spin": 2, "S²": 2.01, "highest_filled_level_eV": -4.22, "dipole_D": -0.54, "spin_in_other_methods": {"LDA": 0, "ωB97M-V": 0, "MP2": 0, "CCSD(T)": 0}, "next_configuration_eV": 0.0, "starts_tried": 35}, {"distance_Å": 1.3, "screening": 0.00105, "electrons": "54 σ, 60 π, 32 δ, 8 φ", "spin": 0, "S²": 0.0, "highest_filled_level_eV": -4.3, "dipole_D": 1.55, "spin_in_other_methods": {"Hartree–Fock": 2}, "next_configuration_eV": 0.46, "starts_tried": 30}, {"distance_Å": 1.4, "screening": 0.000672, "electrons": "54 σ, 60 π, 32 δ, 8 φ", "spin": 0, "S²": 0.0, "highest_filled_level_eV": -4.39, "dipole_D": 1.3, "next_configuration_eV": 0.79, "starts_tried": 30}, {"distance_Å": 1.5, "screening": 0.000415, "electrons": "54 σ, 60 π, 32 δ, 8 φ", "spin": 0, "S²": 0.0, "highest_filled_level_eV": -4.49, "dipole_D": 1.13, "next_configuration_eV": 0.66, "starts_tried": 37}, {"distance_Å": 1.6, "screening": 0.000242, "electrons": "54 σ, 60 π, 32 δ, 8 φ", "spin": 0, "S²": 0.0, "highest_filled_level_eV": -4.57, "dipole_D": 1.01, "spin_in_other_methods": {"Hartree–Fock": 2}, "next_configuration_eV": 0.28, "starts_tried": 44}, {"distance_Å": 1.8, "screening": 3.23e-05, "electrons": "53 σ, 62 π, 31 δ, 8 φ", "spin": 4, "S²": 6.03, "highest_filled_level_eV": -4.56, "dipole_D": -0.38, "spin_in_other_methods": {"LDA": 2}, "next_configuration_eV": 0.46, "starts_tried": 39}, {"distance_Å": 2.0, "screening": -6.67e-05, "electrons": "53 σ, 62 π, 31 δ, 8 φ", "spin": 4, "S²": 6.04, "highest_filled_level_eV": -4.47, "dipole_D": -0.66, "spin_in_other_methods": {"Hartree–Fock": 6}, "next_configuration_eV": 0.57, "starts_tried": 33}, {"distance_Å": 2.2, "screening": -0.000102, "electrons": "53 σ, 62 π, 31 δ, 8 φ", "spin": 4, "S²": 6.04, "highest_filled_level_eV": -4.48, "dipole_D": -1.02, "spin_in_other_methods": {"Hartree–Fock": 6}, "next_configuration_eV": 0.2, "starts_tried": 41}]}, "convergence_with_the_basis": [{"distance_Å": 0.6, "r²SCAN_eV": {"double_zeta": 2801.0, "triple_zeta": 2768.3, "quadruple_zeta": 2761.0}, "triple_over_quadruple_in_%": 0.3}, {"distance_Å": 1.0, "r²SCAN_eV": {"double_zeta": 316.2, "triple_zeta": 310.2, "quadruple_zeta": 306.4}, "triple_over_quadruple_in_%": 1.2}, {"distance_Å": 1.5, "r²SCAN_eV": {"double_zeta": 24.73, "triple_zeta": 23.6, "quadruple_zeta": 23.3}, "triple_over_quadruple_in_%": 1.3}, {"distance_Å": 1.8, "r²SCAN_eV": {"double_zeta": 1.743, "triple_zeta": 1.533, "quadruple_zeta": 1.472}, "triple_over_quadruple_in_%": 4.1}], "against_VASP": {"about": "How close VASP's PAW files can come. These are other runs than those above: r²SCAN without spin and with Fermi smearing of 0.3 eV, for the pair and its atoms, so that both codes treat spin and occupations alike. The values are free energies. VASP had its PBE-made files, a cubic box of 11 Å and the stated cutoff. Its error is against PySCF with all electrons, and includes those of its frozen cores, its overlapping spheres, its cutoff and its box, and that of PySCF's basis. The box's reached 3.5% in tests with Cs, at 3 eV. VASP's error is given as a percentage only where the all-electron repulsion is over 3 eV. A null is a run that didn't converge or finish, as VASP's may not where its spheres overlap far.", "values": [{"distance_Å": 1.2, "all_electrons_eV": 112.9, "VASP_eV": {"Os and Pt at 400 eV": 49.14, "Os_pv and Pt_pv at 400 eV": 131.0, "Os_sv_GW and Pt_sv_GW at 900 eV": 130.1}, "error_in_%": {"Os and Pt at 400 eV": -56.5, "Os_pv and Pt_pv at 400 eV": 16.0, "Os_sv_GW and Pt_sv_GW at 900 eV": 15.2}}, {"distance_Å": 1.3, "all_electrons_eV": 67.46, "VASP_eV": {"Os and Pt at 400 eV": 32.32, "Os_pv and Pt_pv at 400 eV": 81.33, "Os_sv_GW and Pt_sv_GW at 900 eV": 77.41}, "error_in_%": {"Os and Pt at 400 eV": -52.1, "Os_pv and Pt_pv at 400 eV": 20.6, "Os_sv_GW and Pt_sv_GW at 900 eV": 14.7}}, {"distance_Å": 1.4, "all_electrons_eV": 39.37, "VASP_eV": {"Os and Pt at 400 eV": 21.41, "Os_pv and Pt_pv at 400 eV": 48.62, "Os_sv_GW and Pt_sv_GW at 900 eV": 44.46}, "error_in_%": {"Os and Pt at 400 eV": -45.6, "Os_pv and Pt_pv at 400 eV": 23.5, "Os_sv_GW and Pt_sv_GW at 900 eV": 12.9}}, {"distance_Å": 1.5, "all_electrons_eV": 21.95, "VASP_eV": {"Os and Pt at 400 eV": 13.58, "Os_pv and Pt_pv at 400 eV": 27.52, "Os_sv_GW and Pt_sv_GW at 900 eV": 24.38}, "error_in_%": {"Os and Pt at 400 eV": -38.1, "Os_pv and Pt_pv at 400 eV": 25.4, "Os_sv_GW and Pt_sv_GW at 900 eV": 11.1}}, {"distance_Å": 1.6, "all_electrons_eV": 11.11, "VASP_eV": {"Os and Pt at 400 eV": 7.491, "Os_pv and Pt_pv at 400 eV": 14.21, "Os_sv_GW and Pt_sv_GW at 900 eV": 12.25}, "error_in_%": {"Os and Pt at 400 eV": -32.6, "Os_pv and Pt_pv at 400 eV": 27.9, "Os_sv_GW and Pt_sv_GW at 900 eV": 10.3}}, {"distance_Å": 1.8, "all_electrons_eV": 0.183, "VASP_eV": {"Os and Pt at 400 eV": -0.478, "Os_pv and Pt_pv at 400 eV": 1.048, "Os_sv_GW and Pt_sv_GW at 900 eV": 0.43}}, {"distance_Å": 2.0, "all_electrons_eV": -3.794, "VASP_eV": {"Os and Pt at 400 eV": -3.897, "Os_pv and Pt_pv at 400 eV": -3.532, "Os_sv_GW and Pt_sv_GW at 900 eV": -3.729}}, {"distance_Å": 2.2, "all_electrons_eV": -4.781, "VASP_eV": {"Os and Pt at 400 eV": -4.743, "Os_pv and Pt_pv at 400 eV": -4.684, "Os_sv_GW and Pt_sv_GW at 900 eV": -4.748}}, {"distance_Å": 2.4, "all_electrons_eV": -4.513, "VASP_eV": {"Os and Pt at 400 eV": -4.456, "Os_pv and Pt_pv at 400 eV": -4.458, "Os_sv_GW and Pt_sv_GW at 900 eV": -4.484}}]}, "notes_on_the_results": {"doubts": ["At 2, 2.2 Å a coupled-cluster amplitude is over 0.25, so one determinant describes the pair poorly, and MP2 and CCSD(T) are less sure there.", "At 1.6 Å MP2 is over 1.5 eV and over 10% from CCSD(T), so its second order isn't enough there."]}, "run_times": ["a free atom's levels in PySCF, in r²SCAN and then Hartree–Fock, to choose its frozen core, 2 runs (1 atoms): 10 to 20 s each on 16 vCPUs (AMD EPYC).", "all-electron runs of a free atom in PySCF: a search of its configurations in r²SCAN, and then LDA, PBE0, ωB97M-V, Hartree–Fock, MP2 and CCSD(T), 2 runs (1 atoms): 340 to 421 s each on 16 vCPUs (AMD EPYC, Intel Xeon).", "all-electron runs of the pair at each distance in PySCF: a search of its configurations in r²SCAN, and then LDA, PBE0, ωB97M-V, Hartree–Fock, MP2 and CCSD(T) (2 atoms): 18,215 s on 32 vCPUs (AMD EPYC).", "a search of the pair's configurations, in all-electron Hartree–Fock in PySCF (2 atoms): 7,769 s on 32 vCPUs (AMD EPYC).", "all-electron runs of a free atom in PySCF, from each high-spin filling of its s and d orbitals: r²SCAN, LDA, PBE0, ωB97M-V, Hartree–Fock, MP2 and CCSD(T), 2 runs (1 atoms): 360 to 631 s each on 16 vCPUs (AMD EPYC).", "all-electron r²SCAN single points without spin in PySCF, of the pair and its atoms (2 atoms): 821 s on 16 vCPUs (Intel Xeon)."]}